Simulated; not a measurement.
{"formula": "Hf2ON2", "space_group": "C2/m", "property": "band gap", "method": {"name": "HSE06, without phonons or spin–orbit coupling, but for the values that name the coupling", "program": "dft", "known_error": "In our tests on 150 semiconductors to which it gave 1 to 4 eV, HSE06 missed the measured gap by 0.3 eV on average, and was up to about 1 eV too narrow in ionic ones."}, "notes": ["HSE06's band edges were sought on its k-mesh, at points where the ground state's bands lie at or near their edges, and where its own levels pointed to a narrower gap. So a place that symmetry doesn't fix is usually taken from those bands, and is only rough.", "The change that spin–orbit coupling makes to the gap is from HSE06 made self-consistent with it.", "Coordinates of k are in the reciprocal axes of the conventional cell."], "structure": {"cell": {"a": 13.641, "b": 3.25, "c": 8.151, "beta": 100.35}, "sites": [["Hf", "4i", 0.13, 0, 0.4746], ["Hf", "4i", 0.1951, 0, 0.1313], ["Hf", "4i", 0.4689, 0, 0.1918], ["O", "2a", 0, 0, 0], ["O", "4i", 0.2889, 0, 0.3828], ["N", "4i", 0.0366, 0, 0.6568], ["N", "4i", 0.328, 0, 0.0362], ["N", "4i", 0.3741, 0, 0.7147]], "relaxed_in": "r²SCAN", "starting_structure": "a calculated one from the Materials Project"}, "values": {"band_gap_eV": 3.11, "gap_type": "indirect", "valence_top_at": "near k = (0, 0, 0.2)", "conduction_bottom_at": "zone-boundary point k = (1, 0, 0)", "least_direct_gap_eV": 3.4, "least_direct_gap_at": "near k = (0.67, 0, −0.33)", "band_gap_with_spin_orbit_eV": 3.11, "least_direct_gap_with_spin_orbit_eV": 3.4}, "ground_state": {"method": "r²SCAN", "program": "dft", "energy_above_hull_meV_per_atom": 70, "band_gap_eV": 2.39, "band_gap_with_spin_orbit_eV": 2.39, "magnetic_order": "none"}, "notes_on_the_results": {"notes": ["The remaining notes are on the crystal's structure and ground state.", "The crystal lies 70 meV per atom above another structure of this formula, one from the Materials Project in space group P1."]}, "run_times": {"this_property": ["HSE06 single point with band energies, 2 runs (15 atoms): 14 s (25 k-points, bands at 3 k-points) and 27 s (60 k-points, bands at 7 k-points) on 16 vCPUs (AMD EPYC).", "HSE06+SOC single point with band energies (15 atoms, 25 k-points, bands at 3 k-points): 50 s on 32 vCPUs (AMD EPYC).", "Together these used 38 vCPU-minutes."]}}